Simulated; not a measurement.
{"formula": "K2ZrIrO6", "space_group": "Fm-3m", "property": "band gap", "method": {"name": "HSE06, without phonons or spin–orbit coupling", "program": "dft", "known_error": "In our one test on a magnet of a 4d or 5d metal HSE06's gap was about 2 eV wider than the measured one, and in 44 magnetic insulators of 3d metals it missed by 0.7 eV on average."}, "notes": ["Whether the gap is direct is judged in the zone of the magnetic cell, which is twice as large as the crystal's primitive cell and folds its bands.", "HSE06 with spin–orbit coupling isn't set up here for magnets.", "Spin–orbit coupling, which is left out, may change this gap.", "The remaining notes are on the crystal's structure and ground state.", "Without a U, r²SCAN can turn an insulating oxide or halide with moments into a metal.", "The magnetic orders were compared without spin–orbit coupling, which is strong on Ir, and can change which is lowest.", "r²SCAN can give a metal moments that are too large, or that the real one lacks, and can choose the wrong order."], "caution": "Some of these results are doubtful; see the notes after them.", "structure": {"cell": {"a": 8.022}, "sites": [["K", "8c", 0.25, 0.25, 0.25], ["Zr", "4a", 0, 0, 0], ["Ir", "4b", 0.5, 0.5, 0.5], ["O", "24e", 0.2601, 0, 0]], "relaxed_in": "r²SCAN", "starting_structure": "a calculated one from the Open Quantum Materials Database"}, "values": {"band_gap_eV": 0.7, "gap_type": "indirect", "least_direct_gap_eV": 0.93, "band_gap_with_spin_orbit_eV": null}, "ground_state": {"method": "r²SCAN", "program": "dft", "energy_above_hull_meV_per_atom": 0, "band_gap_eV": 0.0, "band_gap_with_spin_orbit_eV": 0.0, "magnetic_order": "antiferromagnetic"}, "notes_on_the_results": {"notes": ["HSE06 can hold up moments and open a false gap in a compound of a 4d or 5d metal that is really a metal, as many ruthenates and molybdates are.", "The structure was relaxed as a metal's, since r²SCAN leaves it no gap."]}, "run_times": {"this_property": ["HSE06 single point with band energies, 3 runs (20 atoms, 64 k-points, spin-polarised): from 59 s to 84 s (both of those: bands at 3 k-points) on 16 vCPUs (Intel Xeon), summing to 3.8 min.", "PBEsol+U single point, 4 runs (20 atoms, 18 k-points, spin-polarised): 9 to 21 s each on 4 vCPUs (Intel Xeon), summing to 59 s.", "PBEsol+U search for the lowest filling of the orbitals (20 atoms, 18 k-points, spin-polarised, light settings): 52 s on 4 vCPUs (Intel Xeon).", "Together these used 68 vCPU-minutes."]}}